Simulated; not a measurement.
{"compound": "Ni(thd)2(phen)", "formula": "C34H46N2NiO4", "g_per_mol": 605.4, "ligands_with_charges_guessed_from_their_bond_lengths": {"thd": "CC(C)(C)C(=O)C=C([O-])C(C)(C)C, bound by 2 O", "phen": "c1cnc2c(c1)ccc1cccnc12, bound by 2 N"}, "crystal": "The start is a measured structure (at 293 K, Branko Kaitner et al., 2008, doi:10.1107/S160053680706672X; COD 2217171). Some of its sites were disordered, and only one of each was kept. As it's used here, it's in P-1 and is made of molecules, with 2 C34H46N2NiO4 in a primitive cell.", "method": "Plane-wave PAW DFT in VASP 6.6.1, at 520 eV, without spin–orbit coupling. rev-vdW-DF2 relaxed the crystal, with its cell and in its starting symmetry unless a mode at Γ proved clearly unstable, and the free molecule. r²SCAN-D4, r²SCAN+rVV10 and, in all but the dearest crystals, PBE0-D4 are single points on those structures. The compound is taken to stay this crystal and to evaporate whole: melting, other crystal forms, the loss of a ligand and decomposition weren't calculated, so a value doesn't show that it can be sublimed. Each molecule is in a cube that keeps it over 9 Å from its images, with a dipole correction. The crystal's k-mesh is 2×2×1 for its energies, in a primitive cell of 9.7×10.4×16.3 Å, and repeats over at least 10.5 Å for its relaxation. PBE0's exact exchange is cut off at 7 Å in both phases. No larger or smaller molecule was tried in the vapour. Its vibrations weren't calculated, so it has no vapour pressure, and the crystal's stability is untested.", "known_errors": ["In a check against measurements, rev-vdW-DF2 met our marks for enthalpies and temperatures, but missed our mark for changes between like compounds. They're mostly halides, carbonyls, cyclopentadienyls and β-diketonates, with no amide or alkoxide. Some vibrations, single points and gases' shapes were redone after its first scores.", "On 69 measured crystals the enthalpy's mean error was 13% in rev-vdW-DF2, 13% in r²SCAN-D4, 19% in r²SCAN+rVV10 and 11% in PBE0-D4, with biases of +8%, +3%, +17% and +3%. Part of that is the measurements', as two of one compound differ by 13% on average, in the 39 that have several. In rev-vdW-DF2 the change between 92 like pairs was off by 14 kJ/mol (81% of its mean size), with the right sign in 40 of the 53 changes of 10 kJ/mol or more.", "On 29, the kelvins at which a measured pressure is reached were off by 8%, 12%, 8% and 12%, in that order of methods, and the pressures by a mean 1.0, 1.6, 1.0 and 1.7 powers of ten. For the 16 metal-organics, hypothetical packings included, log10 of the calculated pressure over the measured one averaged +1.2, +1.9, +0.1 and +2.4, and 9 M(acac)3's entropies of sublimation were 12 to 20% too high, which r²SCAN+rVV10's high enthalpies offset.", "Hypothetical packings were off by 24% in 25 enthalpies and 15% in 6 temperatures, in rev-vdW-DF2. The worst temperature, ZrBr4's, was off by -44%.", "A second DFT program, our DFT code, repeated 44 early crystals' static energies on the same structures. It differed by a mean 1.5% in r²SCAN+rVV10, but was always lower in rev-vdW-DF2: by 4 to 7% for compounds with carbon, and by up to 18% for halides.", "In small crystals, 680 eV (six tested) or finer grids (five) moved the static energies by 0.6% at most. Another 3 Å on the least vacuum and the mesh's least repeat (eleven) moved them by up to 0.3%, or 2% in SbI3. A larger cell for the vibrations moved six crystals' entropies by up to 1.6%, and their lowest optical modes by up to 7%, but in 39 whose first cell had forces of over 0.04 eV/Å it moved the entropy by up to 6%, and in 17 of those a low mode by 10 to 58%. ", "For a random 30 early molecules of over 35 atoms, a longer search of the gas's shapes, from another seed, gained at most 0.6 kJ/mol (0.3% of the static energy). "], "spin": {"net_unpaired_electrons": "2", "about": "The lowest that was found in r²SCAN, for the molecule in its starting shape. It's held in both phases, with the crystal's molecules parallel.", "others_in_kJ_per_mol_above_it": {"0": 169}}, "sublimation": [{"change": "Ni(thd)2(phen), crystal → Ni(thd)2(phen), gas", "static_energy_kJ_per_mol": {"rev-vdW-DF2": 187.1, "r²SCAN-D4": 169.3, "r²SCAN+rVV10": 192.3, "PBE0-D4": 170.2, "range": "23.0 kJ/mol, 13% of their mean size"}, "enthalpy_at_298_K_kJ_per_mol_guessed_as_2RT_less": {"rev-vdW-DF2": 182.1, "r²SCAN-D4": 164.4, "r²SCAN+rVV10": 187.3, "PBE0-D4": 165.3, "range": "22.9 kJ/mol, 13% of their mean size"}}], "parts_of_the_first_static_energy_kJ_per_mol": {"parting_the_rigid_molecules_in_rev-vdW-DF2": 200.3, "their_relaxing_in_the_gas_in_rev-vdW-DF2": -13.2, "the_D4_term_of_r²SCAN-D4": 120.4, "the_D4_term_of_PBE0-D4": 194.8}, "in_rev-vdW-DF2": {"mean_bonds_Å": {"measured": {"Ni–O": 2.023, "Ni–N": 2.092}, "relaxed_crystal": {"Ni–O": 2.023, "Ni–N": 2.044}, "gas": {"Ni–O": 2.012, "Ni–N": 2.047}}, "crystal": {"density_g_per_cm3": 1.254, "short_contacts_between_molecules_Å": {"O···H": 2.28, "C···H": 2.59, "C···C": 3.24, "Ni···C": 4.33}, "space_group": "P-1", "hall_symbol": "-P 1", "cell_Å_and_degrees": [9.724, 10.409, 16.293, 89.753, 84.739, 77.651], "fractional_sites": "Ni 0.3280 0.3124 0.1840; O 0.4845 0.1822 0.2333; O 0.1891 0.2840 0.2778; O 0.3904 0.4542 0.2457; O 0.1703 0.4531 0.1440; N 0.2715 0.1803 0.1075; N 0.4686 0.3218 0.0848; C 0.4228 0.0700 0.8948; C 0.5207 0.1467 0.8824; C 0.2273 0.0055 0.9870; C 0.6441 0.3126 0.9378; C 0.1465 0.0223 0.0624; C 0.6605 0.3877 0.0048; C 0.3616 0.1867 0.3674; C 0.1686 0.6069 0.2525; C 0.3323 0.0796 0.9702; C 0.5398 0.2362 0.9449; C 0.1719 0.1107 0.1214; C 0.5706 0.3895 0.0777; C 0.3489 0.1671 0.0332; C 0.4542 0.2448 0.0206; C 0.4831 0.1615 0.3108; C 0.2231 0.2428 0.3487; C 0.3075 0.5598 0.2744; C 0.1077 0.5523 0.1894; C 0.7487 0.1038 0.2761; C 0.6489 0.1848 0.4174; C 0.6296 0.9602 0.3699; C 0.1303 0.3169 0.4966; C 0.0786 0.1134 0.4357; C 0.9644 0.3370 0.3868; C 0.5266 0.6264 0.3137; C 0.2916 0.7780 0.3526; C 0.3552 0.5588 0.4205; C 0.8702 0.5062 0.1739; C 0.8809 0.7309 0.2233; C 0.9672 0.6601 0.0775; C 0.6274 0.1027 0.3434; C 0.0996 0.2535 0.4170; C 0.3688 0.6337 0.3393; C 0.9568 0.6144 0.1675; H 0.4162 0.9968 0.8481; H 0.5900 0.1370 0.8249; H 0.2119 0.9351 0.9408; H 0.7112 0.3115 0.8799; H 0.0646 0.9664 0.0773; H 0.7403 0.4476 0.0006; H 0.3757 0.1593 0.4312; H 0.1061 0.6943 0.2847; H 0.1114 0.1261 0.1820; H 0.5786 0.4479 0.1320; H 0.7460 0.2039 0.2532; H 0.7435 0.0402 0.2232; H 0.8507 0.0671 0.3018; H 0.7531 0.1448 0.4397; H 0.5677 0.1845 0.4691; H 0.6454 0.2879 0.4000; H 0.7340 0.9146 0.3900; H 0.6095 0.9003 0.3186; H 0.5485 0.9566 0.4214; H 0.1407 0.4190 0.4864; H 0.2275 0.2631 0.5214; H 0.0417 0.3187 0.5445; H 0.1729 0.0521 0.4597; H 0.0571 0.0642 0.3799; H 0.9880 0.1177 0.4824; H 0.9346 0.2928 0.3318; H 0.8767 0.3460 0.4357; H 0.9793 0.4363 0.3705; H 0.5422 0.6784 0.2556; H 0.5842 0.5236 0.3049; H 0.5734 0.6725 0.3619; H 0.1822 0.7874 0.3805; H 0.2876 0.8329 0.2944; H 0.3470 0.8274 0.3947; H 0.2431 0.5685 0.4431; H 0.4083 0.5989 0.4682; H 0.4030 0.4534 0.4112; H 0.9223 0.4212 0.1341; H 0.7638 0.5462 0.1545; H 0.8582 0.4720 0.2377; H 0.9366 0.8129 0.2194; H 0.8692 0.7022 0.2884; H 0.7740 0.7683 0.2042; H 0.8606 0.6944 0.0573; H 0.0241 0.5787 0.0365; H 0.0231 0.7419 0.0706"}, "gas": {"Ni(thd)2(phen)": {"search": "The learned potential OrbMol-v2 relaxed 24 shaken starts, with any groups turned, and no other isomer tried. DFT relaxed the shape that it has in the crystal's start, and the potential's lowest. They ended within 0.3 kJ/mol.", "ligand_atoms_at_bonding_distance": "Ni has 2 N and 4 O", "dipole_D_in_r²SCAN": 6.47, "structure_Å": "Ni -0.197 -0.177 0.115; O -1.620 0.878 -0.848; O 0.903 -0.234 -1.564; O 0.593 1.577 0.692; O 1.304 -1.161 1.032; N -1.109 -1.965 -0.287; N -1.414 -0.298 1.757; C -3.678 -3.808 1.669; C -3.846 -2.942 2.714; C -2.523 -4.373 -0.495; C -3.220 -0.780 3.841; C -1.600 -3.997 -1.456; C -2.446 0.367 3.813; C -0.213 1.574 -2.648; C 2.770 0.721 1.158; C -2.751 -3.526 0.613; C -3.098 -1.722 2.795; C -0.908 -2.779 -1.318; C -1.548 0.575 2.749; C -2.003 -2.325 0.666; C -2.172 -1.422 1.767; C -1.368 1.641 -1.840; C 0.826 0.637 -2.499; C 1.835 1.751 0.949; C 2.465 -0.657 1.200; C -2.604 3.551 -0.844; C -2.170 3.608 -3.310; C -3.784 1.937 -2.372; C 3.308 0.750 -2.731; C 1.915 1.626 -4.621; C 1.967 -0.834 -4.146; C 1.422 3.875 2.171; C 3.742 3.450 1.325; C 1.888 3.913 -0.296; C 4.964 -1.101 1.682; C 3.165 -2.493 2.733; C 3.605 -2.652 0.260; C -2.467 2.693 -2.117; C 1.992 0.571 -3.512; C 2.252 3.237 1.039; C 3.570 -1.702 1.474; H -4.253 -4.736 1.623; H -4.558 -3.170 3.511; H -3.074 -5.312 -0.582; H -3.922 -0.965 4.658; H -1.400 -4.631 -2.321; H -2.519 1.114 4.605; H -0.135 2.281 -3.467; H 3.801 1.009 1.331; H -0.171 -2.441 -2.051; H -0.916 1.465 2.685; H -1.673 4.105 -0.641; H -2.819 2.914 0.026; H -3.421 4.281 -0.966; H -2.996 4.328 -3.433; H -2.079 3.041 -4.249; H -1.244 4.186 -3.161; H -4.018 1.276 -1.527; H -3.713 1.322 -3.284; H -4.613 2.652 -2.505; H 3.367 0.028 -1.904; H 3.378 1.763 -2.303; H 4.169 0.601 -3.403; H 1.004 1.515 -5.230; H 2.782 1.516 -5.292; H 1.938 2.648 -4.212; H 1.025 -1.001 -4.695; H 2.802 -0.945 -4.856; H 2.062 -1.606 -3.369; H 1.644 3.396 3.140; H 0.347 3.768 1.965; H 1.659 4.948 2.257; H 4.374 3.015 0.534; H 4.042 3.013 2.290; H 3.956 4.530 1.366; H 2.498 3.510 -1.121; H 2.071 4.998 -0.233; H 0.831 3.739 -0.542; H 5.304 -0.542 0.795; H 5.689 -1.911 1.864; H 4.994 -0.426 2.551; H 2.168 -2.936 2.604; H 3.141 -1.835 3.618; H 3.892 -3.299 2.925; H 4.338 -3.458 0.432; H 3.896 -2.110 -0.655; H 2.614 -3.098 0.094"}}}, "run_times": ["r²SCAN single point on a molecule, to choose its spin, in VASP, 2 runs (87 atoms): 357 to 547 s each on 32 vCPUs (AMD EPYC).", "rev-vdW-DF2 relaxation of a crystal and its cell in VASP, 2 runs (174 atoms): 2,860 to 11,152 s each on 16 vCPUs (AMD EPYC, Intel Xeon).", "single points on a crystal, up to r²SCAN+rVV10, in VASP (174 atoms): 3,862 s on 16 vCPUs (AMD EPYC).", "single points on a crystal, up to PBE0, in VASP (174 atoms): 29,290 s on 32 vCPUs (Intel Xeon).", "rev-vdW-DF2 single point on a molecule in its crystal's shape, in VASP (87 atoms): 4,493 s on 32 vCPUs (AMD EPYC).", "a search of a molecule's shapes, with the learned potential OrbMol-v2 (87 atoms): 318 s on 8 vCPUs (AMD EPYC).", "rev-vdW-DF2 relaxation of a molecule in VASP, 2 runs (87 atoms): 2,915 to 13,390 s each on 32 vCPUs (AMD EPYC, Intel Xeon).", "single points on a molecule, up to r²SCAN+rVV10, in VASP (87 atoms): 7,503 s on 32 vCPUs (AMD EPYC).", "single points on a molecule, up to PBE0, in VASP (87 atoms): 7,053 s on 32 vCPUs (Intel Xeon)."]}